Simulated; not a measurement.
{"series": "Guests making the same hops into vacancies of amorphous Ru₇₀Ta₃₀, in which only the guest changes", "guest": "Si", "host": "amorphous Ru₇₀Ta₃₀", "what": "One Si atom on a site of Ru, hopping into a vacancy of that site's element beside it. A real glass needn't diffuse by vacancies, which can close up, above all when it's warm.", "method": "Plane-wave PAW DFT in our DFT code, in neutral cells at the host's own lattice, with a Gaussian smearing of 0.1 eV and no vibrational terms. r²SCAN relaxed the atoms to about 0.025 eV/Å, and ran climbing-image elastic bands to 0.06, at the one k-point (¼, ¼, ¼) and without the program's default test that a top has only one unstable direction. Its energies are single points with a search for lower electronic states, on a shifted 2×2×2 mesh, with a smooth cutoff centred on 510 eV, and are extrapolated to no smearing. PBEsol and RPBE have the same structures, scaled to the host's volume in that functional, with no relaxation or search of their own, so a very low barrier can come out negative. They start from r²SCAN's state, or for a foreign guest from V to Ni afresh, with a moment on it.", "search": "The learned potential PET-MAD-S 1.6 tried 24 random vacancies, each with up to three of its nearest like atoms. 16 stayed open at both ends of a hop with a barrier, and each took its easiest such hop. r²SCAN ran 12 of them for the host's own atom, and these are among those that it confirmed. So they aren't a fair sample of all its sites, and probably favour that atom over a guest. A guest starts from that atom's band. The potential also relaxed three bowed paths for it, and r²SCAN ran the lowest that went another way, if that was about as low. Other neighbours' hops, and the vacancy's way back round the guest, weren't tried.", "definitions": "The substitution energy is that of exchanging a host atom for the guest, with both elements as reservoirs. It and the binding count from any lower state to which the host relaxed once its atom was put back (host_settled_by_eV). A vacancy's formation energy is against its own element too. The binding is positive where the guest makes the vacancy cheaper to form. The barrier is the path's top over its start. The activation over the host's own atom is the guest's barrier, less that atom's on the same hop and less the binding. An element's reference is its crystal, relaxed in each functional: diamond-type Si; hexagonal close-packed Ru. A rate is (kT/h) exp(−barrier/kT), with that prefactor assumed, for a guest that is already at the start. It ignores the hop back, and so is no rate of diffusion. Neighbours lie within 0.45 Å of the sum of the two covalent radii. Charges and volumes are Bader's, and are null where the program warned of unstable basins at or beside the guest, and for Be, whose charges proved erratic. Moments are Hirshfeld's, and in a host that is otherwise no magnet a small one on the cell alone may be an artefact. atoms_near lists those within 3.6 Å of the guest, by their x, y and z from it in Å. band is at the one k-point, and gives each image's distance of the guest from its start in Å, and its energy in eV. Of the other bands, an unfinished one was usually stopped as too high, so its top is no saddle, and one to no well ends under 0.05 eV below its top. band's_warnings are the program's own codes. estimated_change_at_a_relaxed_volume_eV comes from the pressures and the bulk modulus, and isn't included in any value.", "lab_check": "This missed its check. In 14 cases in glasses of metals alone, changes between guests in the main method's mean activation over the host's own atom were set against those in measured activation energies of diffusion (Hahn et al., 1987; Dörner and Mehrer, 1991; Sharma et al., 1994; Faupel et al., 2003). They were off by a mean of 0.28 eV, or 99% of their measured size, and 3 of the 6 over 0.3 eV had the right sign. No barrier, binding, substitution energy or vacancy's energy was checked by itself.", "known_errors": "Sites differ, and one guest's barriers in one host scatter by a median 60% of their mean. A missed path leaves a barrier too high. Twice as many bowed paths from another seed moved 48 barriers by a mean of 0.000 eV (0.0% of their mean size). Going from the one k-point to the mesh moved 1309 barriers of voids and vacancies by a mean of 0.05 eV (5% of their mean size), and a 3×3×3 mesh then moved 16 voids' barriers by a mean of 0.02 eV (1% of their mean size). VASP's r²SCAN, on the same structures, differed from 23 barriers by a mean of 0.005 eV (0.5% of their mean size). The test of a top's order left 13 voids' barriers unchanged, 12 of them in metallic glasses. Three more, in trial cells of nitrides, gave no comparison, as the repeat found a lower start. No larger cell was tried.", "the_host": {"cells": "3 periodic cells with no surface, chosen from four or five for a low energy and no strong Bragg peak, though so small a cell can be partly ordered or demixed. Learned potentials quenched them from the melt (NEP89, under 1 GPa, at about 100 K/ps; PET-MAD-S 1.6 at about 60 K/ps). The learned PET-MAD-S 1.6 annealed each briefly and kept whichever of 460 or more local disturbances, swaps of unlike atoms among them, lowered it, and r²SCAN relaxed it to about zero stress. Such a glass can still settle further, and a deposited film can be more porous, less pure or crystalline.", "atoms_in_a_cell": {"Ru": 70, "Ta": 30}, "in_r²SCAN_without_spin": {"density_g_cm3": 13.65, "one_cell's_rough_bulk_modulus_GPa": 280, "states_at_the_Fermi_level_per_eV_and_atom": 0.82, "mean_Bader_charges_e": {"Ru": -0.55, "Ta": 1.28}}}, "over_the_hops": {"on_Ru_sites": {"substitution_energy_eV": {"count": 4, "mean": {"r²SCAN": -1.23, "PBEsol": -1.37, "RPBE": -1.15}, "r²SCAN's_range": [-1.4, -0.93], "r²SCAN's_standard_error": 0.11, "methods'_agreement_beyond_0.05_eV": {"on_each_member's_sign": {"agree": 4, "disagree": 0}, "on_each_pair's_order": {"agree": 5, "disagree": 0, "too_close_to_tell": 1}}}, "binding_to_the_vacancy_eV": {"count": 4, "mean": {"r²SCAN": 0.12, "PBEsol": 0.14, "RPBE": 0.12}, "r²SCAN's_range": [-0.12, 0.27], "r²SCAN's_standard_error": 0.09, "methods'_agreement_beyond_0.05_eV": {"on_each_member's_sign": {"agree": 4, "disagree": 0}, "on_each_pair's_order": {"agree": 4, "disagree": 0, "too_close_to_tell": 2}}}, "barrier_eV": {"count": 4, "mean": {"r²SCAN": 0.36, "PBEsol": 0.33, "RPBE": 0.32}, "r²SCAN's_range": [0.15, 0.63], "r²SCAN's_standard_error": 0.11, "methods'_agreement_beyond_0.05_eV": {"on_each_member's_sign": {"agree": 4, "disagree": 0}, "on_each_pair's_order": {"agree": 6, "disagree": 0}}}, "activation_over_the_host's_own_atom_eV": {"count": 4, "mean": {"r²SCAN": -0.24, "PBEsol": -0.21, "RPBE": -0.2}, "r²SCAN's_range": [-0.51, -0.09], "r²SCAN's_standard_error": 0.1, "methods'_agreement_beyond_0.05_eV": {"on_each_member's_sign": {"agree": 3, "disagree": 0, "too_close_to_tell": 1}, "on_each_pair's_order": {"agree": 4, "disagree": 0, "too_close_to_tell": 2}}}}}, "hops": [{"hop": 1, "cell": 1, "between_sites_of": "Ru", "barrier_eV": {"r²SCAN": 0.2, "PBEsol": 0.21, "RPBE": 0.17}, "end_over_start_eV": {"r²SCAN": -1.11, "PBEsol": -1.09, "RPBE": -1.05}, "substitution_energy_eV": {"r²SCAN": -1.17, "PBEsol": -1.29, "RPBE": -1.08}, "binding_to_the_vacancy_eV": {"r²SCAN": 0.19, "PBEsol": 0.26, "RPBE": 0.2}, "activation_over_the_host's_own_atom_eV": {"r²SCAN": -0.09, "PBEsol": -0.17, "RPBE": -0.1}, "barrier_of_the_host's_own_atom_eV": {"r²SCAN": 0.1, "PBEsol": 0.12, "RPBE": 0.08}, "vacancy's_formation_energy_with_no_guest_eV": {"r²SCAN": 2.26, "PBEsol": 2.39, "RPBE": 2.13}, "log10_of_the_hop's_rate_per_s": {"100 °C": {"r²SCAN": 10.1, "PBEsol": 10.1, "RPBE": 10.5, "spread": 0.4}, "400 °C": {"r²SCAN": 11.6, "PBEsol": 11.6, "RPBE": 11.8, "spread": 0.2}}, "in_r²SCAN": {"with_no_vacancy": {"distance_from_the_site_Å": 0.1, "neighbours": {"Ru": {"count": 7, "shortest_Å": 2.38, "mean_Å": 2.59}, "Ta": {"count": 4, "shortest_Å": 2.65, "mean_Å": 2.86}}, "charge_e": 0.16, "volume_Å³": 12.2, "moment_μB": 0.0}, "at_the_start": {"neighbours": {"Ru": {"count": 5, "shortest_Å": 2.34, "mean_Å": 2.52}, "Ta": {"count": 5, "shortest_Å": 2.72, "mean_Å": 2.93}}, "charge_e": 0.11, "volume_Å³": 13.7, "moment_μB": 0.0, "atoms_near": "Ru -1.55 1.33 1.14; Ru 2.26 -0.45 0.44; Ru -0.73 1.92 -1.58; Ru -2.46 -0.16 -0.83; Ta -0.61 -1.05 -2.44; Ru 1.84 0.61 -1.92; Ta 1.28 2.47 -0.09; Ta 0.25 -2.82 -0.06; Ta -2.12 -1.49 1.65; Ta 1.64 1.21 2.50; Ru 1.88 -2.02 -1.78"}, "at_the_top": {"neighbours": {"Ru": {"count": 4, "shortest_Å": 2.28, "mean_Å": 2.55}, "Ta": {"count": 4, "shortest_Å": 2.7, "mean_Å": 2.83}}, "charge_e": 0.31, "volume_Å³": 14.0, "moment_μB": 0.0, "atoms_near": "Ru -1.68 1.52 0.28; Ru 2.23 -0.30 -0.43; Ta -2.09 -1.46 0.90; Ru -0.68 0.64 2.62; Ta 0.29 -2.65 -0.87; Ru -2.36 -0.09 -1.61; Ta 1.84 1.34 1.73; Ta 1.31 2.49 -0.92; Ru -0.63 1.99 -2.42; Ta -0.44 -0.83 -3.17; Ru 2.20 0.75 -2.73"}, "moving_most_across_the_top": "the guest", "at_the_end": {"neighbours": {"Ru": {"count": 7, "shortest_Å": 2.4, "mean_Å": 2.58}, "Ta": {"count": 4, "shortest_Å": 2.8, "mean_Å": 2.9}}, "charge_e": 0.14, "volume_Å³": 12.9, "moment_μB": 0.0}, "jump_Å": 2.69, "neighbours_left_behind": 6, "other_atoms_that_moved_over_1_Å": [], "band": [[0.0, 0.0], [0.3, 0.05], [0.8, 0.24], [1.4, 0.09], [2.0, -0.44], [2.5, -1.03], [2.7, -1.17]], "moved_with_spin": false, "rise_in_the_cell's_pressure_from_start_to_top_GPa": 0.03, "estimated_change_at_a_relaxed_volume_eV": {"barrier": 0.0}}}, {"hop": 2, "cell": 1, "between_sites_of": "Ru", "barrier_eV": {"r²SCAN": 0.47, "PBEsol": 0.44, "RPBE": 0.42}, "end_over_start_eV": {"r²SCAN": -0.28, "PBEsol": -0.27, "RPBE": -0.23}, "substitution_energy_eV": {"r²SCAN": -0.93, "PBEsol": -1.15, "RPBE": -0.91}, "binding_to_the_vacancy_eV": {"r²SCAN": -0.12, "PBEsol": -0.16, "RPBE": -0.14}, "activation_over_the_host's_own_atom_eV": {"r²SCAN": -0.13, "PBEsol": 0.02, "RPBE": -0.04}, "barrier_of_the_host's_own_atom_eV": {"r²SCAN": 0.73, "PBEsol": 0.59, "RPBE": 0.6}, "vacancy's_formation_energy_with_no_guest_eV": {"r²SCAN": 1.23, "PBEsol": 1.34, "RPBE": 1.17}, "log10_of_the_hop's_rate_per_s": {"100 °C": {"r²SCAN": 6.6, "PBEsol": 6.9, "RPBE": 7.2, "spread": 0.6}, "400 °C": {"r²SCAN": 9.6, "PBEsol": 9.8, "RPBE": 10.0, "spread": 0.4}}, "in_r²SCAN": {"with_no_vacancy": {"distance_from_the_site_Å": 0.3, "neighbours": {"Ru": {"count": 6, "shortest_Å": 2.44, "mean_Å": 2.58}, "Ta": {"count": 3, "shortest_Å": 2.65, "mean_Å": 2.72}}, "charge_e": 0.05, "volume_Å³": 13.0, "moment_μB": 0.0}, "at_the_start": {"neighbours": {"Ru": {"count": 7, "shortest_Å": 2.47, "mean_Å": 2.73}, "Ta": {"count": 3, "shortest_Å": 2.63, "mean_Å": 2.76}}, "charge_e": -0.01, "volume_Å³": 14.5, "moment_μB": 0.0, "atoms_near": "Ru 1.94 -1.29 0.80; Ru -0.99 1.90 1.31; Ta -2.14 -0.83 -1.29; Ru -2.17 -0.50 1.45; Ta 1.57 1.79 1.32; Ru 1.79 -0.95 -1.87; Ru 0.18 -2.65 -0.81; Ru -0.65 0.63 -2.75; Ta -0.37 -2.26 1.83; Ru 0.21 -0.01 3.01; Ru 3.04 0.87 -0.50; Ta 1.57 1.77 -2.45"}, "at_the_top": {"neighbours": {"Ru": {"count": 4, "shortest_Å": 2.35, "mean_Å": 2.53}, "Ta": {"count": 4, "shortest_Å": 2.62, "mean_Å": 2.88}}, "charge_e": 0.1, "volume_Å³": 15.5, "moment_μB": 0.0, "atoms_near": "Ru -0.35 1.07 2.06; Ru 0.03 -0.30 -2.40; Ta -1.44 -1.93 -1.04; Ru -1.35 -1.48 1.74; Ru -2.52 0.62 0.65; Ta 2.18 0.57 1.68; Ta -1.94 1.44 -1.57; Ta 2.25 0.84 -2.14; Ru 2.40 -1.83 -1.53; Ru -1.42 3.09 0.69"}, "moving_most_across_the_top": "the guest", "at_the_end": {"neighbours": {"Ru": {"count": 6, "shortest_Å": 2.42, "mean_Å": 2.6}, "Ta": {"count": 3, "shortest_Å": 2.73, "mean_Å": 2.76}}, "charge_e": 0.12, "volume_Å³": 13.7, "moment_μB": 0.0}, "jump_Å": 2.38, "neighbours_left_behind": 7, "other_atoms_that_moved_over_1_Å": [], "band": [[0.0, 0.0], [0.1, 0.05], [0.1, 0.19], [0.1, 0.26], [0.5, 0.37], [1.0, 0.48], [1.2, 0.48], [1.4, 0.47], [1.9, 0.07], [2.3, -0.28], [2.4, -0.35]], "moved_with_spin": false, "rise_in_the_cell's_pressure_from_start_to_top_GPa": 0.39, "estimated_change_at_a_relaxed_volume_eV": {"barrier": 0.02}}}, {"hop": 3, "cell": 2, "between_sites_of": "Ru", "barrier_eV": {"r²SCAN": 0.63, "PBEsol": 0.59, "RPBE": 0.56}, "end_over_start_eV": {"r²SCAN": -0.4, "PBEsol": -0.58, "RPBE": -0.4}, "substitution_energy_eV": {"r²SCAN": -1.39, "PBEsol": -1.56, "RPBE": -1.31}, "binding_to_the_vacancy_eV": {"r²SCAN": 0.16, "PBEsol": 0.19, "RPBE": 0.16}, "activation_over_the_host's_own_atom_eV": {"r²SCAN": -0.23, "PBEsol": -0.16, "RPBE": -0.17}, "barrier_of_the_host's_own_atom_eV": {"r²SCAN": 0.7, "PBEsol": 0.56, "RPBE": 0.57}, "vacancy's_formation_energy_with_no_guest_eV": {"r²SCAN": 2.41, "PBEsol": 2.62, "RPBE": 2.3}, "log10_of_the_hop's_rate_per_s": {"100 °C": {"r²SCAN": 4.4, "PBEsol": 4.9, "RPBE": 5.4, "spread": 1.0}, "400 °C": {"r²SCAN": 8.5, "PBEsol": 8.7, "RPBE": 9.0, "spread": 0.5}}, "in_r²SCAN": {"with_no_vacancy": {"distance_from_the_site_Å": 0.1, "neighbours": {"Ru": {"count": 8, "shortest_Å": 2.38, "mean_Å": 2.53}, "Ta": {"count": 2, "shortest_Å": 2.72, "mean_Å": 2.91}}, "charge_e": 0.38, "volume_Å³": 11.1, "moment_μB": 0.0}, "at_the_start": {"neighbours": {"Ru": {"count": 7, "shortest_Å": 2.35, "mean_Å": 2.5}, "Ta": {"count": 3, "shortest_Å": 2.68, "mean_Å": 3.03}}, "charge_e": 0.39, "volume_Å³": 11.6, "moment_μB": 0.0, "atoms_near": "Ru -1.80 -0.43 1.46; Ru 2.44 -0.04 -0.13; Ru 0.90 -1.10 2.00; Ru 0.85 -0.35 -2.28; Ru -1.33 -1.58 -1.36; Ru -0.74 2.08 1.27; Ta 0.94 2.29 -1.04; Ru 1.21 -2.45 -0.44; Ta 1.88 1.52 2.04; Ta -1.55 1.10 -2.63; Ta -1.16 -3.04 0.82; Ru -1.53 3.12 -0.91"}, "at_the_top": {"neighbours": {"Ru": {"count": 6, "shortest_Å": 2.36, "mean_Å": 2.57}, "Ta": {"count": 2, "shortest_Å": 2.62, "mean_Å": 2.66}}, "charge_e": 0.23, "volume_Å³": 13.2, "moment_μB": 0.0, "atoms_near": "Ru -0.26 -2.14 -0.95; Ru 0.41 1.65 1.68; Ru -0.83 -0.98 2.03; Ru -0.45 2.43 -0.71; Ta -0.48 0.44 -2.54; Ta 2.02 1.66 -0.73; Ru 1.87 -0.92 -1.91; Ru -2.24 1.54 0.93; Ru 1.75 -1.72 2.00; Ru 3.43 -0.63 0.19"}, "moving_most_across_the_top": "the guest", "at_the_end": {"neighbours": {"Ru": {"count": 6, "shortest_Å": 2.38, "mean_Å": 2.6}, "Ta": {"count": 4, "shortest_Å": 2.73, "mean_Å": 2.9}}, "charge_e": -0.06, "volume_Å³": 14.1, "moment_μB": 0.0}, "jump_Å": 2.34, "neighbours_left_behind": 5, "other_atoms_that_moved_over_1_Å": [], "band": [[0.0, 0.0], [0.2, 0.13], [0.7, 0.46], [1.3, 0.64], [1.8, 0.59], [2.2, 0.47], [2.5, 0.26], [2.5, 0.2], [2.5, 0.01], [2.4, -0.13], [2.3, -0.23]], "moved_with_spin": false, "rise_in_the_cell's_pressure_from_start_to_top_GPa": -0.05, "estimated_change_at_a_relaxed_volume_eV": {"barrier": 0.0}}}, {"hop": 4, "cell": 3, "between_sites_of": "Ru", "barrier_eV": {"r²SCAN": 0.15, "PBEsol": 0.09, "RPBE": 0.11}, "end_over_start_eV": {"r²SCAN": -0.37, "PBEsol": -0.4, "RPBE": -0.33}, "substitution_energy_eV": {"r²SCAN": -1.4, "PBEsol": -1.5, "RPBE": -1.28}, "binding_to_the_vacancy_eV": {"r²SCAN": 0.27, "PBEsol": 0.29, "RPBE": 0.27}, "activation_over_the_host's_own_atom_eV": {"r²SCAN": -0.51, "PBEsol": -0.53, "RPBE": -0.49}, "barrier_of_the_host's_own_atom_eV": {"r²SCAN": 0.39, "PBEsol": 0.33, "RPBE": 0.33}, "vacancy's_formation_energy_with_no_guest_eV": {"r²SCAN": 1.48, "PBEsol": 1.52, "RPBE": 1.36}, "log10_of_the_hop's_rate_per_s": {"100 °C": {"r²SCAN": 10.9, "PBEsol": 11.7, "RPBE": 11.4, "spread": 0.8}, "400 °C": {"r²SCAN": 12.0, "PBEsol": 12.5, "RPBE": 12.3, "spread": 0.5}}, "in_r²SCAN": {"with_no_vacancy": {"distance_from_the_site_Å": 0.3, "neighbours": {"Ru": {"count": 6, "shortest_Å": 2.4, "mean_Å": 2.53}, "Ta": {"count": 5, "shortest_Å": 2.57, "mean_Å": 2.82}}, "charge_e": 0.07, "volume_Å³": 11.9, "moment_μB": 0.0}, "at_the_start": {"neighbours": {"Ru": {"count": 4, "shortest_Å": 2.38, "mean_Å": 2.42}, "Ta": {"count": 5, "shortest_Å": 2.59, "mean_Å": 2.83}}, "charge_e": 0.1, "volume_Å³": 12.8, "moment_μB": 0.0, "atoms_near": "Ru -1.61 -1.46 -0.96; Ru -0.96 1.71 1.36; Ru 2.39 -0.22 0.38; Ru 0.59 -2.40 0.25; Ta -0.69 1.28 -2.15; Ta 0.79 0.02 2.48; Ta 1.30 -1.42 -2.10; Ta 1.22 2.78 0.00; Ru 1.91 1.14 -2.08; Ta -2.87 1.10 -0.16"}, "at_the_top": {"neighbours": {"Ru": {"count": 5, "shortest_Å": 2.27, "mean_Å": 2.57}, "Ta": {"count": 4, "shortest_Å": 2.55, "mean_Å": 2.85}}, "charge_e": 0.3, "volume_Å³": 13.2, "moment_μB": 0.0, "atoms_near": "Ru -1.13 -1.08 -1.64; Ru -0.36 2.17 0.86; Ru 1.17 -2.08 -0.39; Ta 1.49 0.63 1.98; Ta -2.32 1.55 -0.67; Ru 2.87 0.22 -0.17; Ta 0.00 1.62 -2.40; Ru 0.30 -2.06 2.07; Ta -2.21 0.26 2.15; Ta 1.88 -0.92 -2.60"}, "moving_most_across_the_top": "the guest", "at_the_end": {"neighbours": {"Ru": {"count": 5, "shortest_Å": 2.37, "mean_Å": 2.54}, "Ta": {"count": 4, "shortest_Å": 2.7, "mean_Å": 2.79}}, "charge_e": -0.06, "volume_Å³": 13.8, "moment_μB": 0.0}, "jump_Å": 2.15, "neighbours_left_behind": 4, "other_atoms_that_moved_over_1_Å": [], "band": [[0.0, 0.0], [0.4, 0.09], [0.9, 0.18], [1.4, 0.08], [1.7, -0.08], [2.0, -0.24], [2.1, -0.33]], "moved_with_spin": false, "rise_in_the_cell's_pressure_from_start_to_top_GPa": -0.1, "estimated_change_at_a_relaxed_volume_eV": {"barrier": -0.01}}}], "run_times": ["r²SCAN relaxations and elastic bands in our DFT code, for a hop into a vacancy, 3 runs (99 atoms): 30 to 74 s each on one H200.", "searches for lower electronic states, and single points in r²SCAN, PBEsol and RPBE, in our DFT code, 6 runs (99 to 100 atoms): 44 to 164 s each on one H200.", "a search for paths on the learned potential PET-MAD-S 1.6, 4 runs (99 atoms): 351 to 668 s each on 4 vCPUs (AMD EPYC, Intel Xeon).", "r²SCAN relaxations and elastic bands in our DFT code, for a hop into a vacancy, 5 runs (99 atoms): 32 to 51 s each on one H100.", "searches for lower electronic states, and single points in r²SCAN, PBEsol and RPBE, in our DFT code, 9 runs (99 to 100 atoms): 48 to 163 s each on one H100.", "r²SCAN relaxations in our DFT code, of a guest on the host's site, 4 runs (100 atoms): 288 to 772 s each on 8 vCPUs (AMD EPYC, Intel Xeon).", "r²SCAN relaxation of an element's crystal in our DFT code, 2 runs (2 atoms): 6 to 12 s each on 8 vCPUs (AMD EPYC).", "PBEsol relaxation of an element's crystal in our DFT code, 2 runs (2 atoms): 5 to 9 s each on 8 vCPUs (AMD EPYC).", "RPBE relaxation of an element's crystal in our DFT code, 2 runs (2 atoms): 6 to 8 s each on 8 vCPUs (AMD EPYC)."]}